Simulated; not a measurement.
{"step": "N2H4* → NH2NH* + H*", "covered_by": "(Cp)*, 3 in the cell, or 1.7 a nm²", "abbreviations": {"Cp": "cyclopentadienyl, C5H5"}, "face": "Rh(211)", "about": "Part of a network of reactions for the thermal atomic layer deposition of Rh on itself. The slab was cut from the crystal at rev-vdW-DF2's lattice (a = 3.811 Å), and is 8.4 Å thick, with its lowest 50% of atoms held. It has (111) terraces three atoms wide, between (100) steps. In rev-vdW-DF2's tests of this slab with Cl, CO and an adatom, a finer k-mesh than the energies' moved an energy of adsorption by up to 0.02 eV (1.3%), a wider cell (where the site was the same) by 0.006 eV (0.4%), and more held layers by 0.03 eV (1.7%), where the percentages are of those energies' mean size. The clean slab has no moment in rev-vdW-DF2, but r²SCAN+rVV10 has a magnetic state that is 2 meV an atom lower, which isn't used.", "method": "Plane-wave PAW DFT in our DFT code. rev-vdW-DF2 made the structures and vibrations, from starts that learned potentials proposed, and r²SCAN+rVV10, optB88-vdW and RPBE are single points on those structures. optB88-vdW is close kin to rev-vdW-DF2, so their agreement shows little. RPBE has no dispersion, so it binds large fragments too weakly, to the slab and to each other. A star marks what is adsorbed. Energies are electronic, with no zero-point energy unless they say so. PET-MAD ran with D3 dispersion. The slab is Rh120, with its lowest 60 atoms held, in a cell of 1.78 nm² by 25 Å, with a dipole correction. Its k-mesh is 2×2 shifted for structures and 2×2 shifted for energies, which are extrapolated from a Gaussian smearing of 0.2 eV. Each energy had a search for lower electronic states. rev-vdW-DF2's also tested for a magnet, and the other methods have spin only where it found one. In a bond or a structure the slab's atoms are marked (s) and the layer's (l), and z is from the slab's highest atom under the layer alone. Atoms count as bonded within 1.22 times the sum of their covalent radii plus 0.1 Å, and hollows of different stacking aren't told apart. Wavenumbers are with the slab held still, so by the reduced mass the stretch of a bond to one of its atoms is too low, by up to about half where that atom is much the lighter. The layer is held still too, so the stretch of a heavy atom's bond to one of its light atoms can be several times too low. The layer's copies are spectators, and whatever the equation names is added to them. Every structure has that same count, which stay whole on the slab but are arranged anew, and its energy is taken against the layer alone, as its own search arranged it, which needn't be the lowest way. What is added can squeeze the spectators into the rest of a small cell, which can cost more than on a wide face at this coverage. Only a metal atom that is added, bare or in a complex, may bond to spectators, and not if one of its ligands is their like. Any other bond to one counts as another species, and so as another step. Whether such a layer would form, or last at a process's temperature, isn't tested here. Each reactant and product is at its lowest found, in a cell of its own with the whole layer.", "the_layer_alone_in_rev-vdW-DF2": {"copies_by_their_bonds": {"C to 1 Rh (×5)": 3}}, "search": "The learned potential PET-MAD began 18 scans and 40 guesses with the bonds half made, tried tops in 64 further arrangements of the spectators, and refined the lowest. DFT tried 3 of its lowest paths, and a lower one may exist. Moves between sites, of the spectators too, are taken to be faster than the step.", "known_errors": ["Against 15 barriers of small molecules on Ru, Rh, Ir and NiAl, derived from measurements (three are those of functionals that match molecular beams, one of them RPBE), the mean absolute error was 0.41 eV (46% of the mean size) in rev-vdW-DF2, 0.50 (55%) in r²SCAN+rVV10, 0.35 (39%) in optB88-vdW and 0.16 (18%) in RPBE. On average rev-vdW-DF2 put the 7 from the gas 0.56 eV (77%) too low, the 5 splittings on the surface 0.29 eV (31%) too low and the 3 recombinations 0.28 eV (22%) too high. In rev-vdW-DF2, 29 differences between them of over 0.2 eV (0.87 on average) were 58% off, and 86% had the right sign. So rev-vdW-DF2 missed our pass mark (0.2 eV and 25%, with differences under 50% off and 85% right in sign). RPBE met it. Trends between faces are barely tested. No measured case had a halogen, a precursor or a large ligand, or was on Mo or a silicide.", "That check is of clean faces. Among spectators only two values were checked, water's binding among O on Ru and CO's barrier to burning among O on Rh (with 0.44 of a layer, against the measured 0.5), and the mean absolute error was 0.18 eV (20% of the mean size) in rev-vdW-DF2, 0.33 (37%) in r²SCAN+rVV10, 0.18 (21%) in optB88-vdW and 0.27 (30%) in RPBE. These are too few for a pass.", "A lower arrangement may exist. A fragment that is no step's reactant has seldom had such a start.", "Of 161 random states and tops on covered faces, a search twice as long from another seed found one lower by over 0.1 eV for 29 (18%), by 1.12 eV at most, and only a higher one for 25. It found one for 1 of the 2 that had none.", "In 14 random cases with no spin in the narrower cells, VASP's r²SCAN+rVV10 gave the saddles' heights over their two ends within 0.008 eV of this program's on average (1.0% of their mean size), and 0.04 eV at worst."], "outcome": "The top is a saddle that was converged on DFT's forces, with a negative curvature along its mode. DFT relaxations from its two sides gave the structures before and after it. Those could stop at 0.05 eV/Å, so either may be a shelf and no true minimum.", "top_above_the_reactants_eV": {"covered": {"rev-vdW-DF2": 0.64, "r²SCAN+rVV10": 0.67, "optB88-vdW": 0.68, "RPBE": 0.8, "range": "0.16 eV, 23% of their mean size (0.04 eV without RPBE)"}, "clean": {"rev-vdW-DF2": 0.73, "r²SCAN+rVV10": 0.77, "optB88-vdW": 0.77, "RPBE": 0.85}}, "top_above_the_free_molecule_eV": {"covered": {"rev-vdW-DF2": -0.83, "r²SCAN+rVV10": -0.98, "optB88-vdW": -0.76, "RPBE": 0.21, "range": "1.19 eV, 171% of their mean size (0.22 eV without RPBE)", "signs": "differ, but only by RPBE's"}, "clean": {"rev-vdW-DF2": -1.06, "r²SCAN+rVV10": -1.2, "optB88-vdW": -0.98, "RPBE": -0.08}}, "top_above_the_products_eV": {"covered": {"rev-vdW-DF2": 1.12, "r²SCAN+rVV10": 1.2, "optB88-vdW": 1.17, "RPBE": 1.3, "range": "0.18 eV, 15% of their mean size (0.08 eV without RPBE)"}, "clean": {"rev-vdW-DF2": 1.1, "r²SCAN+rVV10": 1.23, "optB88-vdW": 1.11, "RPBE": 1.07}}, "reaction_energy_eV": {"covered": {"rev-vdW-DF2": -0.48, "r²SCAN+rVV10": -0.53, "optB88-vdW": -0.48, "RPBE": -0.5, "range": "0.05 eV, 10% of their mean size (0.05 eV without RPBE)", "signs": "agree"}, "clean": {"rev-vdW-DF2": -0.37, "r²SCAN+rVV10": -0.46, "optB88-vdW": -0.33, "RPBE": -0.22}}, "rise_of_the_top_from_the_clean_face_eV": {"rev-vdW-DF2": 0.23, "r²SCAN+rVV10": 0.22, "optB88-vdW": 0.22, "RPBE": 0.29, "range": "0.07 eV, 29% of their mean size (0.01 eV without RPBE)", "signs": "agree"}, "rates": {"about": "By transition-state theory, at kT/h over the highest in free energy of the top and the two sides, with no tunnelling, diffusion or count of equivalent paths. Where two fragments meet, a constant is per site, and is to be multiplied by both coverages. The adsorbate's atoms vibrate harmonically on a rigid slab, with imaginary modes and those under 50 cm⁻¹ raised to that, which understates the entropy of what is loosely bound. They leave out the layer's own vibrations and the entropy of its arrangements.", "°C": [200, 300, 400], "forward": {"rev-vdW-DF2_zero_point_change_to_the_top_eV": -0.25, "rev-vdW-DF2_prefactor_over_the_top_at_300_°C_per_s": "4.4e+12", "log10_rate_constant_per_s": {"rev-vdW-DF2": [8.4, 9.2, 9.8], "r²SCAN+rVV10": [8.0, 8.9, 9.5], "optB88-vdW": [7.9, 8.8, 9.4], "RPBE": [6.7, 7.8, 8.6], "range": [1.7, 1.4, 1.2], "range_without_RPBE": [0.5, 0.4, 0.4]}}, "backward": {"rev-vdW-DF2_zero_point_change_to_the_top_eV": -0.07, "rev-vdW-DF2_prefactor_over_the_top_at_300_°C_per_s": "4.1e+12", "log10_rate_constant_per_s": {"rev-vdW-DF2": [1.4, 3.4, 4.8], "r²SCAN+rVV10": [0.5, 2.6, 4.2], "optB88-vdW": [0.8, 2.9, 4.4], "RPBE": [-0.5, 1.8, 3.4], "range": [1.9, 1.6, 1.4], "range_without_RPBE": [0.9, 0.8, 0.6]}}, "from_the_gas": {"about": "Of an ideal gas that is trapped at every collision, and then either leaves or takes this step, on 15 sites a nm². It assumes a free way to where the path begins, which may be a ready hole in the layer, so the real chance may be orders of magnitude lower.", "collisions_per_site_and_s_at_10_Pa": [14000.0, 13000.0, 12000.0], "log10_chance_per_collision_if_the_way_in_is_free": {"rev-vdW-DF2": [0.0, 0.0, 0.0], "r²SCAN+rVV10": [0.0, 0.0, 0.0], "optB88-vdW": [0.0, 0.0, 0.0], "RPBE": [-4.6, -4.4, -4.3], "range": [4.6, 4.4, 4.3], "range_without_RPBE": [0.0, 0.0, 0.0]}}}, "in_rev-vdW-DF2": {"apart": {"N2H4*": "N to 1 Rh (×2)", "H*": "H to 2 Rh", "NH2NH*": "N to 2 Rh"}, "along_the_path": {"before": {"eV_against_the_top_on_the_structures_mesh": -0.66, "parting_N4–H6_Å": 1.04, "bonded": "N to 1 Rh (×2)"}, "top": {"eV_against_the_top_on_the_structures_mesh": 0.0, "parting_N4–H6_Å": 1.57, "bonded": "N to 1 Rh (×2); H to 1 Rh"}, "after": {"eV_against_the_top_on_the_structures_mesh": -0.73, "parting_N4–H6_Å": 3.4, "bonded": "N to 1 Rh (×2); H to 3 Rh"}}, "at_the_top": {"bonds_to_the_slab_Å": {"N1–Rh(s)": [2.13], "N4–Rh(s)": [2.04], "H6–Rh(s)": [1.71]}, "own_bonds_Å": {"N1–H2": 1.03, "N1–H3": 1.03, "N1–N4": 1.43, "N4–H5": 1.03}, "bader_charge_e": -0.05, "bader_charges_e": {"N1": -0.66, "H2": 0.38, "H3": 0.38, "N4": -0.63, "H5": 0.35, "H6": 0.13}, "work_function_eV": {"the_layer_alone": 4.18, "with_it": 3.8}, "wavenumbers_cm-1": "828i 108 180 205 353 377 467 539 718 884 1029 1053 1171 1281 1532 3212 3329 3369", "to_the_nearest_spectators_Å": ["H5–H(l) 2.53", "H5–H(l) 2.95", "H3–H(l) 3.22"], "structure_Å": "N1 0.00 0.00 1.61; H2 -0.37 -0.33 2.51; H3 1.00 -0.25 1.52; N4 -0.19 1.41 1.42; H5 -0.16 1.93 2.31; H6 0.78 1.82 0.25; Rh(s) -1.04 -0.88 -0.02; Rh(s) -1.61 1.75 -0.01; Rh(s) 0.58 2.23 -1.40; H(l) 1.57 3.72 1.82; H(l) -1.30 4.63 2.60; H(l) 2.67 -3.00 1.63"}}, "notes": ["Some of the clean face's values are from a cell of another width."], "doubts": ["The barrier to getting through the layer from the gas has no estimate here, and may be what limits this step."], "run_times": ["a search for a fragment's layers with the learned potential PET-MAD (220 atoms): 8,551 s on 16 vCPUs (AMD EPYC).", "anneals by molecular dynamics, and relaxations with a learned potential, and not DFT (150 atoms): 144 s on one shared H100.", "relaxations with a learned potential, and not DFT (150 atoms): 2 s on one shared H100.", "rev-vdW-DF2 relaxation of a slab in our DFT code, 5 runs (150 atoms): 299 to 1,028 s each on 16 vCPUs (AMD EPYC).", "rev-vdW-DF2 single point on a slab in our DFT code, with a search for lower electronic states, 4 runs (150 to 156 atoms): 117 to 648 s each on 16 vCPUs (AMD EPYC, Intel Xeon).", "a search for a fragment's poses with the learned potential PET-MAD (126 atoms): 381 s on 16 vCPUs (AMD EPYC).", "a search for a step's saddles with the learned potential PET-MAD, 2 runs (126 to 156 atoms): 1,166 to 1,580 s each on 16 vCPUs (AMD EPYC, Intel Xeon).", "a search for a fragment's poses among spectators with the learned potential PET-MAD (156 atoms): 1,072 s on 16 vCPUs (Intel Xeon).", "rev-vdW-DF2 search for a saddle and its ends in our DFT code, with the learned potential PET-MAD choosing the steps (156 atoms): 2,300 s on 16 vCPUs (AMD EPYC).", "r²SCAN+rVV10 single point on a slab in our DFT code, with a search for lower electronic states, 2 runs (150 to 156 atoms): 297 to 335 s each on 16 vCPUs (AMD EPYC).", "optB88-vdW single point on a slab in our DFT code, with a search for lower electronic states, 2 runs (150 to 156 atoms): 178 to 198 s each on 16 vCPUs (Intel Xeon).", "RPBE single point on a slab in our DFT code, with a search for lower electronic states, 2 runs (150 to 156 atoms): 78 to 154 s each on 16 vCPUs (AMD EPYC, Intel Xeon).", "rev-vdW-DF2 force constants of an adsorbate by finite differences in our DFT code (156 atoms): 5,578 s on 16 vCPUs (Intel Xeon)."]}